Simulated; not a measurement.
{"formula": "La4Bi2O", "space_group": "I4/mmm", "property": "plasma frequency and Fermi velocity", "method": {"name": "r²SCAN+rVV10", "program": "The DFT code and BoltzTraP2 26.3.1", "known_error": "In our tests on 28 metals, its plasma frequencies missed the measured ones by 13% in the median and were mostly too high, most of all in the magnets Fe and FeSn, at 1.7 and 2.6 times the measured."}, "notes": ["BoltzTraP2 interpolated the bands from 244 irreducible k-points. The sums over the Fermi surface are at 300 K, without spin–orbit coupling. The plasma frequency is Drude's, unscreened. All electrons are taken to have one mean free path λ, which isn't calculated. Correlations that make electrons heavier are left out."], "structure": {"cell": {"a": 4.799, "c": 18.054}, "sites": [["La", "4c", 0, 0.5, 0], ["La", "4e", 0, 0, 0.1762], ["Bi", "4e", 0, 0, 0.3607], ["O", "2a", 0, 0, 0]], "relaxed_in": "r²SCAN+rVV10", "starting_structure": "a calculated one from the Alexandria database"}, "values": {"plasma_frequency_eV": 2.73, "rms_fermi_velocity_1e5_m_per_s": 3.73, "resistivity_times_mean_free_path_1e-16_ohm_m2": 26.7, "lowest_plasma_frequency_eV": 2.01, "highest_plasma_frequency_eV": 3.03, "resistivity_times_mean_free_path_along_best_axis_1e-16_ohm_m2": 23.3, "resistivity_times_mean_free_path_along_worst_axis_1e-16_ohm_m2": 38.0}, "ground_state": {"method": "r²SCAN+rVV10", "program": "dft", "energy_above_hull_meV_per_atom": 81, "magnetic_order": "none"}, "notes_on_the_results": {"notes": ["The plasma frequency is 3.03 eV in the ab plane and 2.01 along c, with a root mean square of 2.73. On their own k-mesh, these sums have 0.61 states per eV and atom at the Fermi level.", "The resistivity times λ is 23.3 × 10⁻¹⁶ Ω m² in the ab plane and 38.0 along c, with a harmonic mean of 26.7."]}, "run_times": {"this_property": ["r²SCAN+rVV10 single point with band energies (7 atoms, 243 k-points, bands at 46 k-points): 13 s on 4 vCPUs (AMD EPYC).", "r²SCAN+rVV10 single point with band energies, 4 runs (7 atoms, 243 k-points): from 9 s (bands at 108 k-points) to 25 s (bands at 320 k-points) on 16 vCPUs (AMD EPYC), summing to 62 s.", "BoltzTraP2, band interpolation and Boltzmann transport, 3 runs (7 atoms, 6 bands): from 2 s (46 irreducible k-points) to 3 s (244 irreducible k-points) on 4 vCPUs (Intel Xeon), summing to 7 s.", "Together these used 18 vCPU-minutes."]}}